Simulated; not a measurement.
{"formula": "C13H12CrO5", "space_group": "P-1", "property": "band gap", "method": {"name": "HSE06, without phonons or spin–orbit coupling, but for the values that name the coupling", "program": "dft", "known_error": "In our tests on crystals of molecules or rare-gas atoms, HSE06's gap was 2 to 4.6 eV narrower than our G₀W₀'s and 3.8 narrower than one measured band gap, though 0.3 above one edge of absorption."}, "notes": ["HSE06's band edges were sought on its k-mesh, at points where the ground state's bands lie at or near their edges, and where its own levels pointed to a narrower gap. So a place that symmetry doesn't fix is usually taken from those bands, and is only rough.", "Coordinates of k are in the reciprocal axes of the conventional cell."], "values": {"band_gap_eV": 4.19, "gap_type": "direct", "valence_top_at": "near k = (0.12, 0.23, 0.52)", "conduction_bottom_at": "near k = (0.12, 0.23, 0.52)", "least_direct_gap_eV": 4.19, "band_gap_with_spin_orbit_eV": 4.18}, "structure": {"cell": {"a": 7.087, "b": 7.001, "c": 13.685, "alpha": 76.23, "beta": 80.65, "gamma": 63.3}, "sites": [["Cr", "2i", 0.0505, 0.0491, 0.177], ["H", "2i", 0.0837, 0.0623, 0.6064], ["H", "2i", 0.144, 0.4715, 0.8135], ["H", "2i", 0.1551, 0.5683, 0.484], ["H", "2i", 0.2342, 0.158, 0.7292], ["H", "2i", 0.2655, 0.7361, 0.5058], ["H", "2i", 0.3002, 0.5633, 0.9352], ["H", "2i", 0.2908, 0.3018, 0.2442], ["H", "2i", 0.3519, 0.9037, 0.8932], ["H", "2i", 0.3469, 0.4659, 0.5762], ["H", "2i", 0.333, 0.4654, 0.3127], ["H", "2i", 0.353, 0.2094, 0.47], ["H", "2i", 0.4567, 0.0197, 0.3861], ["C", "2i", 0.0353, 0.692, 0.62], ["C", "2i", 0.1109, 0.7556, 0.7003], ["C", "2i", 0.1363, 0.9519, 0.6771], ["C", "2i", 0.1703, 0.6171, 0.7935], ["C", "2i", 0.1309, 0.8063, 0.125], ["C", "2i", 0.2231, 0.0046, 0.7461], ["C", "2i", 0.1883, 0.1531, 0.0685], ["C", "2i", 0.2141, 0.609, 0.5413], ["C", "2i", 0.2601, 0.6693, 0.8628], ["C", "2i", 0.2884, 0.8609, 0.8392], ["C", "2i", 0.2608, 0.3552, 0.3163], ["C", "2i", 0.2949, 0.8978, 0.2398], ["C", "2i", 0.3223, 0.1657, 0.4044], ["O", "2i", 0.0376, 0.4694, 0.3385], ["O", "2i", 0.1393, 0.1226, 0.4269], ["O", "2i", 0.1855, 0.645, 0.0964], ["O", "2i", 0.2776, 0.2143, -0.0011], ["O", "2i", 0.4525, 0.7892, 0.2795]], "relaxed_in": "r²SCAN+rVV10", "starting_structure": "a measured one from the Crystallography Open Database"}, "ground_state": {"method": "r²SCAN+rVV10", "program": "dft", "energy_above_hull_meV_per_atom": 305, "band_gap_eV": 3.34, "magnetic_order": "none"}, "notes_on_the_results": {"notes": ["The valence bands are as high at the zone-boundary point k = (0.5, 0, 0.5), to within 0.01 eV.", "The gap with spin–orbit coupling is HSE06's, less the 0.01 eV that the coupling takes from the gap in r²SCAN on this structure.", "The remaining notes are on the crystal's structure and ground state.", "Its volume ends 5% smaller than in the measured structure from which it began. The calculation leaves out thermal and zero-point expansion."]}, "run_times": {"this_property": ["HSE06 single point with band energies (62 atoms, 12 k-points, bands at 9 k-points): 26 s on 16 vCPUs (AMD EPYC).", "r²SCAN single point, 2 runs (62 atoms): 7 s (18 k-points) and 22 s (80 k-points) on 16 vCPUs (AMD EPYC).", "r²SCAN single point with band energies, 3 runs (62 atoms, 18 k-points): from 7 s (bands at 15 k-points) to 56 s (bands at 89 k-points) on 16 vCPUs, summing to 85 s.", "r²SCAN+SOC single point with band energies (62 atoms, 18 k-points, with a search for the band edges over many further k-points): 23 s on 16 vCPUs (AMD EPYC).", "Together these used 43 vCPU-minutes.", "Of these, the runs added for a study of the band edges with spin–orbit coupling (methods run: r²SCAN, r²SCAN+SOC) used 37 vCPU-minutes.", "A calculation may also rest on runs that weren't added for it."]}}